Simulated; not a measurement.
{"formula": "Cu2CdGeSe4", "space_group": "Pmn2_1", "property": "point defect", "of": {"defect": "N on Se's site", "site": ["Se", "2a", 0, 0.7048, 0.3575]}, "method": {"name": "r²SCAN supercell at one k-point, searched from several starting structures in PBEsol, corrected for its size, and set against HSE06's band edges", "program": "VASP 6.6.1, with our DFT code for the band edges and the permittivity, and pydefect 0.10.1 for the correction", "known_error": "Twenty-four acceptors' levels were 0.26 eV from measured ones on average, and mostly too deep; formation energies were 0.5 eV off for Schottky and Frenkel pairs, nearly all in halides, and a like calculation of neutral oxygen vacancies was 0.8 eV off."}, "notes": ["N₂ is taken as no richer than at 1000 K and 1 bar, and all else is at 0 K.", "Only the nearest neighbours are listed, so longer bonds may be left out.", "The remaining notes are on the crystal's structure and ground state.", "r²SCAN puts Cu's and Ag's filled d levels too high, so such a compound's gap is typically 0.6 to 1.1 eV too narrow, and can close."], "caution": "Some of these results are doubtful; see the notes after them.", "structure": {"cell": {"a": 8.102, "b": 6.891, "c": 6.62}, "sites": [["Cu", "4b", 0.2486, 0.1723, 0], ["Cd", "2a", 0, 0.3446, 0.4961], ["Ge", "2a", 0, 0.6745, 0.995], ["Se", "2a", 0, 0.3389, 0.8984], ["Se", "2a", 0, 0.7048, 0.3575], ["Se", "4b", 0.2336, 0.8463, 0.8627]], "relaxed_in": "r²SCAN", "starting_structure": "a calculated one from the Open Quantum Materials Database"}, "values": {"host_band_gap_eV": 0.94, "stable_charges": [0, -1], "transition_levels": [{"charges": "0/-1", "above_valence_band_eV": 0.05, "below_conduction_band_eV": 0.89, "kind": "shallow acceptor"}], "formation_energy_with_fermi_level_at_valence_band_top_eV": {"0": 3.1, "-1": 3.15}, "formation_energy_with_fermi_level_in_mid_gap_eV": 2.68, "growth_for_these_energies": {"favours_the_defect": "most", "chemical_potentials_from_elements_at_0_K_eV": {"N": -1.03, "Se": -0.48}, "in_equilibrium_with": ["the phases into which the crystal would decompose, in its place", "elemental Ge", "N₂ gas at 1000 K and 1 bar", "solid GeSe₂ from the Materials Project"]}}, "ground_state": {"method": "r²SCAN", "program": "our DFT code", "energy_above_hull_meV_per_atom": 6, "magnetic_order": "none"}, "notes_on_the_results": {"notes": ["Charges from +1 to −1 were calculated, in a supercell of 48 atoms whose images lie 9.6 Å apart. There, at one mean-value k-point, away from Γ, VASP relaxed ten defect structures with PBEsol, and then, with r²SCAN, the best at each charge that the defect held. A relaxation stops, often at its first step in the second functional, once it is predicted to gain under 4 meV more in the first or 8 meV in the second, and that gain is counted. One that runs out of steps may have up to 50 meV left. The size correction (after Kumagai and Oba) uses a static permittivity of 12.0 to 12.6 by axis, from our DFT code's perturbation theory with r²SCAN. That functional gives this crystal a direct gap of only 0.21 eV, so the permittivity is a rough one, from a coarse k-mesh that avoids the points of high symmetry. Of three sites it is on the one that is lowest at a charge of −1, by 0.07 and 0.11 eV in PBEsol. Its other charges were started only there, and on another site its levels may differ.", "Aligned by the mean electrostatic potential, HSE06's valence-band top lies 0.55 eV below r²SCAN's, and its conduction-band bottom 0.17 eV above r²SCAN's, whose gap is 0.22 eV with the supercell's settings. Unless it is said below, a deep level stays put while those edges move, so its depth changes by that edge's shift.", "The level (0/−1) is shallow: no deeper state of its hole was found by a search that began in PBEsol, and a hydrogen-like model with a calculated band mass of 0.56 free-electron masses binds it by roughly 0.05 eV.", "At a charge of −1, it has 1 Ge at 1.83 Å, 2 Cu at 1.96 Å and 1 Cd at 2.24 Å, where Se had 2 Cu at 2.40 Å, 1 Ge at 2.41 Å and 1 Cd at 2.65 Å.", "These energies put the crystal 6 meV per atom above its competing phases of other formulas, which is within the functional's error, so it is taken as level with them, which narrows the chemical potentials' range or fixes them.", "Another form of this crystal is 3 meV per atom lower, so this one may be unstable to a distortion that this supercell can't hold."]}, "run_times": {"this_property": ["Our DFT code, r²SCAN single point (16 atoms, 36 k-points): 26 s on 4 vCPUs (AMD EPYC).", "Our DFT code, HSE06 single point, 2 runs (16 atoms, 54 k-points): 4.3 to 4.7 min each on 16 vCPUs (AMD EPYC).", "Our DFT code, HSE06 single point with band energies (16 atoms, 54 k-points, bands at 4 k-points): 7.3 min on 16 vCPUs (AMD EPYC).", "Our DFT code, r²SCAN single point with band energies (16 atoms, 54 k-points, bands at 4 k-points): 33 s on 4 vCPUs (AMD EPYC).", "Our DFT code, r²SCAN DFPT permittivity and Born charges with their ground state (16 atoms, 36 k-points): 11 min on 16 vCPUs (AMD EPYC).", "Our DFT code, r²SCAN DFPT Γ-point phonons with their ground state (16 atoms, 36 k-points): 98 min on 16 vCPUs (AMD EPYC).", "pydefect, finite-size charge corrections, 9 runs: 1 to 3 s each on 4 vCPUs, summing to 20 s.", "Its runs, timed or not, include those on the perfect crystal, and any on an element, but not those behind its hull of competing phases."]}}